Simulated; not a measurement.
{"formula": "CsBaPaS4", "space_group": "I4mm", "property": "refractive index and optical absorption", "method": {"name": "r²SCAN+rVV10 by independent particles, moved to HSE06's gap, without excitons, local fields, phonons or spin–orbit coupling", "program": "dft", "known_error": "In our tests on 54 crystals with direct gaps over 1.2 eV, it missed the refractive index measured below the gap by 3% on average, while Abbe numbers were about a quarter too high, and absorption near the edge was often only half the measured."}, "notes": ["If p, d or f levels of Pa form a band edge, spin–orbit coupling mixes them, which can brighten a weak or forbidden transition, though not one that parity forbids, and can shrink the spread between polarisations. r²SCAN+rVV10 misplaces the f levels of Pa, so the transitions from or to them are unreliable.", "The onsets share the error of HSE06's gap. In our three tests on gaps that end in an empty f level, HSE06 without spin–orbit coupling lay 0 to 1.1 eV above the measured optical gap.", "Coordinates of k are in the reciprocal axes of the conventional cell.", "The remaining notes are on the crystal's structure and ground state.", "Few compounds of Pa have been made, so a missing competing phase is likelier than usual.", "The gap in r²SCAN+rVV10 is typically 20 to 30% too narrow, by our tests.", "With spin–orbit coupling a gap in r²SCAN+rVV10 is usually too narrow, so it needn't be nearer the real one than the gap without."], "caution": "Some of these results are doubtful; see the notes after them.", "structure": {"cell": {"a": 5.251, "c": 16.249}, "sites": [["Cs", "2a", 0, 0, 0], ["Ba", "2a", 0, 0, 0.2854], ["Pa", "2a", 0, 0, 0.6406], ["S", "2a", 0, 0, 0.4828], ["S", "2a", 0, 0, 0.7995], ["S", "4b", 0, 0.5, 0.1535]], "relaxed_in": "r²SCAN+rVV10", "starting_structure": "a calculated one from the Alexandria database"}, "values": {"refractive_index_at_long_wavelengths": 2.28, "electronic_permittivity": 5.2, "refractive_index_at_589_nm": 2.46, "refractive_index_at_589_nm_by_polarisation": {"across c": 2.46, "along c": 2.48}, "birefringence_at_long_wavelengths": 0.049, "birefringence_at_589_nm": 0.023, "abbe_number": null, "onset_of_direct_absorption_at_1_per_μm_eV": 2.81, "onset_above_band_gap_eV": 0.66, "onset_of_direct_absorption_at_10_per_μm_eV": 3.04, "direct_absorption_at_589_nm_per_μm": 0, "efficiency_of_an_ideal_solar_cell_0.5_μm_thick_by_direct_absorption_percent": 5.8}, "ground_state": {"method": "r²SCAN+rVV10", "program": "dft", "energy_above_hull_meV_per_atom": 32, "magnetic_order": "none"}, "notes_on_the_results": {"notes": ["Every transition is moved up by 0.82 eV, which makes the least direct gap 2.59 eV, as in HSE06. The band gap in HSE06 is 2.15 eV, and without phonons nothing is absorbed between the two.", "The transition across r²SCAN+rVV10's least direct gap, at the zone-boundary point k = (0.5, 0.5, 0), is weak: its Kane energy 2|p|²/m is 0.04 eV, as a mean over polarisations (0.00 across c and 0.13 along c). That is summed over the 2 transitions within about 0.03 eV of the lowest. The first transition at that point whose mean Kane energy is 1 eV or more lies 0.53 eV higher.", "Some polarisation reaches 1 per μm at 2.81 eV, and at 2.93 eV all of them do, a spread of 0.12 eV. By axis, it is first reached at 2.81 eV across c and 2.93 eV along c.", "Up to 10 eV, the mean ε₂, smoothed by 0.1 eV, has peaks of 4.8 at 3.4 eV, 3.7 at 4.5 eV, 7.2 at 5.6 eV and 5.0 at 9.0 eV.", "The mean index rises by 0.2123 from 656 to 486 nm, for an Abbe number of 6.9, which doesn't count, since the crystal absorbs at or near those wavelengths.", "Sunlight (AM1.5G) offers 11.5 mA/cm² above the band gap of 2.15 eV, of which a film 500 nm thick on a mirror, with no reflection at its front, absorbs 3.5 by direct transitions. With only the radiative loss of a perfect absorber with that gap, a film's efficiency would be 5.8%. With so indirect a gap a real film also absorbs with a phonon's help, as silicon does, and could be far more efficient.", "Spin–orbit coupling, which is left out, narrows the least direct gap by 0.20 eV, and may move the onsets by as much."]}, "run_times": {"this_property": ["HSE06 single point with band energies (7 atoms, 75 k-points, bands at 5 k-points): 61 s on 16 vCPUs (Intel Xeon).", "r²SCAN+rVV10 single point with independent-particle optics (7 atoms, 72 k-points, 85 bands, k·p interpolation between the k-points): 40 s on 4 vCPUs (Intel Xeon).", "r²SCAN+rVV10 single point with independent-particle optics (7 atoms, 72 k-points, 1 k-point for the optics, 32 empty bands): 32 s on 4 vCPUs (Intel Xeon).", "Together these used 21 vCPU-minutes."]}}